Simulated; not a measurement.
{"material": "amorphous Zn₆₉Ga₁₉Sn₁₂ oxide", "nominal_atomic_percent": {"Ga": 8.58, "O": 54.85, "Sn": 5.42, "Zn": 31.15}, "how_its_cells_were_made": "The learned potential PET-MAD-S 1.6 cooled 6 melts of about 100 atoms (starting temperature 2800 to 3400 K) at 61 to 220 K/ps, with its pressure corrected to DFT's, to 45% of their starting temperature, and then to 300 K in a few ps. VASP, in r²SCAN+rVV10 without spin, then relaxed each glass's atoms and volume at 0 K. Springs kept the hot anions from pairing. So fast a quench leaves more disorder than a real glass has, and the composition may really crystallise or unmix.", "cell": "Number 6 of 6. One cell's values scatter about the glass's.", "atoms_in_the_cell": {"Ga": 10, "O": 56, "Sn": 5, "Zn": 31}, "structure": {"method": "A learned potential's quench, last relaxed in r²SCAN+rVV10 by our DFT code.", "cubic_cell_side_angstrom": 10.842, "positions_angstrom": {"Ga": [[8.07, 7.83, 0.02], [6.02, 2.91, 9.44], [6.67, 6.01, 2.23], [2.59, 3.44, 3.56], [1.66, 0.48, 3.24], [4.83, 1.45, 3.23], [7.55, 9.82, 5.3], [4.7, 4.25, 1.24], [0.72, 8.14, 7.45], [0.34, 3.66, 10.24]], "O": [[9.81, 0.68, 9.37], [6.5, 10.41, 6.69], [5.78, 4.38, 6.07], [2.37, 7.57, 3.56], [9.04, 1.42, 1.78], [7.48, 5.91, 3.93], [3.65, 8.41, 1.01], [3.28, 5.27, 0.49], [10.31, 7.05, 8.2], [2.87, 3.23, 5.36], [3.08, 6.01, 6.02], [7.03, 1.56, 10.06], [0.34, 4.86, 5.93], [0.99, 7.07, 1.1], [5.12, 1.27, 5.01], [10.67, 9.74, 7.33], [7.01, 4.41, 9.06], [1.98, 5.08, 3.1], [10.32, 6.14, 3.63], [3.7, 9.04, 6.09], [9.78, 8.76, 10.8], [6.44, 6.85, 10.55], [6.25, 1.24, 2.13], [8.61, 8.33, 5.55], [9.9, 9.05, 3.13], [1.6, 2.42, 10.52], [6.74, 4.28, 1.39], [4.74, 8.69, 8.81], [4.92, 2.43, 7.98], [6.01, 7.19, 7.03], [9.72, 3.68, 9.03], [8.92, 3.21, 3.82], [1.19, 2.25, 3.27], [8.86, 0.15, 4.72], [0.81, 7.87, 5.64], [4.83, 5.91, 2.37], [1.18, 10.45, 1.71], [2.29, 8.07, 8.36], [10.21, 3.94, 0.97], [2.48, 0.58, 8.06], [4.56, 3.1, 10.53], [2.5, 3.56, 8.05], [1.21, 10.58, 4.88], [7.6, 7.62, 1.95], [0.87, 5.29, 9.52], [10.69, 1.93, 6.55], [3.88, 0.32, 10.41], [8.02, 8.45, 8.85], [4.24, 5.66, 8.36], [7.9, 2.26, 6.83], [4.11, 3.08, 2.62], [8.55, 5.51, 6.57], [6.55, 9.6, 0.45], [6.23, 9.41, 4.08], [9.13, 6.22, 0.18], [3.5, 0.18, 2.97]], "Sn": [[3.93, 7.44, 7.27], [1.32, 6.17, 4.69], [3.97, 4.19, 6.78], [3.12, 2.0, 9.35], [2.92, 6.71, 1.84]], "Zn": [[9.39, 1.96, 8.08], [9.15, 1.97, 5.29], [2.74, 5.23, 9.51], [6.11, 6.14, 8.84], [3.02, 10.25, 1.11], [9.2, 4.93, 4.75], [9.19, 10.73, 2.78], [4.86, 10.24, 5.27], [6.45, 9.14, 8.09], [5.15, 8.26, 10.72], [1.23, 3.2, 6.43], [6.53, 6.13, 5.52], [8.79, 7.49, 3.63], [10.33, 9.44, 5.13], [8.42, 4.56, 10.45], [7.53, 2.71, 2.4], [8.76, 1.12, 10.8], [0.17, 8.83, 1.51], [9.59, 9.69, 9.04], [8.59, 7.38, 7.26], [6.11, 1.55, 6.62], [10.8, 6.95, 10.16], [10.37, 2.76, 2.46], [2.34, 9.01, 4.76], [6.49, 9.29, 2.28], [1.0, 0.4, 6.86], [5.76, 0.55, 0.3], [10.4, 5.13, 7.76], [3.22, 9.87, 8.84], [7.44, 4.08, 7.13], [10.46, 5.75, 1.73]]}}, "density": {"method": "The volume that VASP's r²SCAN+rVV10 gave after the learned potential's quench.", "known_error": "It was 4% from the measured density (root mean square) in 45 oxide glasses and dense films.", "g_per_cm3": 5.49}, "thermal_conductivity": {"method": "Calculated by the harmonic theory of Allen and Feldman, in r²SCAN+rVV10 without spin, by our plane-wave PAW DFT code. That relaxed the cell's atoms again at its volume, to 0.003 eV/Å, and found its force constants by perturbation theory, at 500 eV and Γ. They were interpolated to 4×4×4 wavevectors, with the long-ranged forces of the Born charges. A mode's diffusivity sums its couplings to the others by the heat flux, and we gave that sum's delta function a Gaussian's standard deviation of 0.94 meV, which is four spacings of the lower half of the modes. The modes have Bose–Einstein statistics, and the structure is frozen at every temperature. Anharmonicity, the long free paths of sound waves, any electrons' heat and a film's interfaces are left out.", "known_error": "It usually reads low, and it failed its check on films. For about 55 bulk oxide glasses at room temperature, it gave a median 0.8 of the measured value, and 0.65 to 1.1 for eight in ten. About a quarter of those were measured as diffusivities, which we multiplied by our own heat capacities. For 19 oxide and nitride films the median was 0.8 too, but that range was 0.5 to 1.6, and it predicted the changes between one laboratory's films no better than assuming none. In–Zn and In–Ga–Zn oxides read 0.45 to 0.75, and no oxide of Hf or Zr could be checked. Other temperatures are nearly unchecked, and the cold values can be much lower still, as Si₃N₄'s was at 100 K.", "at_300_k_w_per_m_k": 0.732, "along_x_y_and_z_at_300_k_w_per_m_k": [0.757, 0.727, 0.712], "by_temperature_w_per_m_k": {"100 K": 0.447, "150 K": 0.568, "200 K": 0.645, "250 K": 0.697, "300 K": 0.732, "400 K": 0.775, "500 K": 0.798, "600 K": 0.812}}, "dielectric_response": {"method": "Perturbation theory in r²SCAN+rVV10 by our DFT code, on a shifted 2×2×2 mesh, with the ions' part from the harmonic modes at Γ. One soft mode can dominate that part in a cell.", "known_error": "These weren't themselves checked against measurements. In 356 oxide cells both constants were a median 2% above those of a method in VASP, whose static constant erred by about 25% against measured oxides. That one was 1.6 to 1.8 times too high for five of nine films with much La or Zr, and only 0.4 to 0.6 of the four highest measured constants, those of Nb₂O₅, SrTa₂O₆, LaLuO₃ and a bismuth borate.", "electronic_dielectric_constant": 3.95, "static_dielectric_constant": 11.7, "mean_born_charges_e": {"Ga": 2.82, "O": -2.01, "Sn": 3.98, "Zn": 2.08}}, "notes_on_the_results": {"remarks": ["1 of the 6 melts showed Bragg peaks at first, and ended amorphous only when cooled again, faster."]}, "run_times": ["r²SCAN+rVV10 relaxation, perturbation theory with a field and Allen–Feldman sums in our DFT code (102 atoms): 558 s on 16 vCPUs (AMD EPYC)."]}